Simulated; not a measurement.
{"formula": "RbI", "space_group": "Fm-3m", "property": "sound speeds, the Debye temperature, and rough estimates of the thermal conductivity", "method": {"name": "Christoffel's equation for sound, starting from the crystal as relaxed in AM05", "program": "VASP 6.6.1", "run_in": "AM05", "by_quantity": ["Debye temperature, longitudinal speed of sound, transverse speed of sound: AM05, from the elastic constants"], "in_general": "The elastic constants, from strained cells in the ground state's own method, give the speeds and the Debye temperature. Cahill's model gives the conductivity of a glass, and Slack's formula a rough one for the crystal, with no scattering calculated and the anharmonicity guessed from Poisson's ratio. In our test on 51 measured crystals, with r²SCAN's elastic constants, Slack's was typically off by a factor of 2.6, either way. The ground state's own program gives the stresses. Our own scripts fit the elastic constants to them, and apply the published formulas."}, "structure": {"cell": {"a": 7.452}, "sites": [["Rb", "4a", 0, 0, 0], ["I", "4b", 0.5, 0.5, 0.5]], "relaxed_in": "AM05", "starting_structure": "a measured one from the Crystallography Open Database"}, "values": {"longitudinal_sound_speed_of_a_polycrystal_in_km/s": 2.11, "shear_sound_speed_of_a_polycrystal_in_km/s": 1.18, "Debye_mean_of_the_sound_speeds_in_km/s": 1.28, "highest_sound_speed_in_any_direction_in_km/s": 2.44, "lowest_sound_speed_in_any_direction_in_km/s": 0.95, "acoustic_impedance_of_a_polycrystal_in_MRayl": 7.2, "Debye_temperature_from_the_elastic_constants_in_K": 102, "least_lattice_thermal_conductivity_at_300_K_by_Cahill's_model_in_W/(m_K)": 0.18, "lattice_thermal_conductivity_at_300_K_by_Slack's_formula_in_W/(m_K)": 1.1}, "notes_on_the_results": {"notes": ["Sound, from the elastic constants by VASP's AM05: in a polycrystal 2.11 km/s lengthwise and 1.18 in shear, from a bulk modulus of 8.8 GPa, a shear modulus of 4.7 GPa and a density of 3.41 g/cm³. Its acoustic impedance is 7.2 MRayl.", "The three waves' speeds in km/s are 2.44, 0.95 and 0.95 along a. Over all directions they range from 0.95 to 2.44.", "Debye temperature: 102 K, from a mean speed of 1.28 km/s, which is over the single crystal's directions and weights the slowest waves most.", "Cahill's model gives 0.18 W/(m K) at 300 K for the conductivity that its lattice would have as a glass, which is roughly the least that it could have.", "Slack's formula gives 1.1 W/(m K) at 300 K, for 2 atoms in the primitive cell and a Grüneisen parameter of 1.61, which is only guessed from Poisson's ratio, 0.27. No scattering of phonons was calculated."]}, "run_times": {"this_calculation": ["The learned potential PET-OMat, finite-difference Hessian to precondition DFT's relaxation, 2 runs (2 atoms): 1 s each on 4 vCPUs (AMD EPYC).", "VASP, AM05 relaxation in a fixed cell for the elastic constants, 2 runs (2 atoms, 6×6×6 k-mesh, 1 step): 15 to 20 s each on 16 vCPUs.", "Together these used 9.5 vCPU-minutes."]}}